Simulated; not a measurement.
{"material": "amorphous Hf₀.₆La₀.₄O₁.₁N₀.₄₇ on GaN", "family": "amorphous insulators on GaN and silicon carbide", "design": {"channel": "GaN", "host": "Hf", "guest": "La", "share": 0.4, "nitrogen": 0.3}, "what": "one cell of amorphous Hf₀.₆La₀.₄O₁.₁N₀.₄₇", "formula": "Hf23La15N17O43", "method": "Quenched from the melt with the learned potential PET-MAD, which also gave the vibrations, and relaxed with its cell in r²SCAN (our DFT code). The gap with vibrations is from one snapshot, so its difference from the gap at rest is noisy. A gap is at Γ. It passes over one filled level for every 20 anions, and up to as many empty ones that are spread over fewer than ten atoms. The optical permittivity is from r²SCAN in VASP.", "check_against_measurements": {"summary": "Barriers for holes were compared with 18 photoemission values from three groups, mostly of simple oxides on GaN. A change of insulator within one group's values was 0.63 eV off, against 1.03 eV for predicting no change, but among the metal oxides alone it was hardly better than predicting no change. Barriers for electrons failed the same check (1.6 eV off, no better than no change), and oxynitrides, the interface's own dipole and the other properties are unchecked.", "properties": {"barrier for holes": {"bar": "missed, with an error in a change of 0.63 eV, where 0.5 was allowed and predicting no change gives 1.03", "least_change_taken_as_resolved": "0.65 eV"}}, "failed": {"barrier for electrons": "an error in a change of 1.63 eV, against a bar of 0.50 and 1.60 for predicting no change"}}, "known_limit": "Against 12 measured cases on GaN and SiC, ten of this method's conduction edges were within about 0.8 eV, as often high as low. MgO's was about 3 eV too low, and that of an oxide of Al and Ti 1.5 eV too high. So a change in the barrier for electrons between insulators was no better than predicting none.", "caveats": ["By our own rule, a cell is partly crystallised if its cations' strongest Bragg peak is over half a perfect crystal's. Glassy ones have 0.15 to 0.4 of it, and some lie between.", "The hybrid's gaps of these glasses can miss those of real films by about 2 eV either way. Silica's is 9.9 eV against a measured 8.9 (Afanas'ev and Stesmans, 2000), and MgO's barriers on GaN are 2.3 eV for holes and 0.1 for electrons, against a measured 1.2 and 2.8 (Supardan and colleagues, 2019)."], "quench_ps": 13.8, "partly_crystallised": false, "density_g_cm3": 7.782, "optical_permittivity_zz": 4.779, "gap_ev": {"r2scan": 3.087, "hse06": 3.858, "dielectric_dependent_pbe0": 4.285, "dielectric_dependent_pbe0_with_vibrations": 4.187}, "cations": {"Hf": {"anions_around": 5.696, "median_bond_angstrom": 2.113}, "La": {"anions_around": 6.533, "median_bond_angstrom": 2.536}}, "largest_force_left_ev_angstrom": 0.043, "structure_from_learned_potential": {"lattice_angstrom": [[11.439, 0.0, 0.0], [0.0, 11.439, 0.0], [0.0, 0.0, 11.439]], "sites_fractional": [["O", 0.1568, 0.4183, 0.8544], ["Hf", 0.236, 0.8971, 0.356], ["Hf", 0.0784, 0.6469, 0.1731], ["N", 0.3119, 0.189, 0.4364], ["Hf", 0.8949, 0.6587, 0.6475], ["Hf", 0.8195, 0.2176, 0.883], ["O", 0.7298, 0.5977, 0.0303], ["O", 0.9157, 0.7301, 0.4603], ["La", 0.8558, 0.2628, 0.1997], ["O", 0.7528, 0.6149, 0.3198], ["O", 0.5013, 0.461, 0.0878], ["O", 0.4821, 0.3167, 0.8664], ["N", 0.3839, 0.7894, 0.3322], ["N", 0.7917, 0.0784, 0.5075], ["La", 0.633, 0.4285, 0.9495], ["La", 0.961, 0.9392, 0.5542], ["O", 0.8894, 0.6678, 0.8241], ["O", 0.0751, 0.6859, 0.9783], ["O", 0.7997, 0.8167, 0.6269], ["Hf", 0.6886, 0.0041, 0.3694], ["O", 0.0807, 0.0054, 0.3883], ["Hf", 0.4554, 0.806, 0.4916], ["N", 0.2932, 0.9959, 0.2203], ["N", 0.7651, 0.5732, 0.5592], ["O", 0.7344, 0.8516, 0.038], ["O", 0.5409, 0.9039, 0.8045], ["O", 0.2938, 0.8342, 0.8664], ["O", 0.1319, 0.3533, 0.4379], ["O", 0.3878, 0.5767, 0.8794], ["Hf", 0.6006, 0.5021, 0.5299], ["N", 0.9983, 0.4747, 0.0961], ["Hf", 0.0871, 0.1076, 0.7645], ["O", 0.0986, 0.78, 0.5969], ["Hf", 0.4384, 0.887, 0.1872], ["N", 0.608, 0.8971, 0.4956], ["O", 0.7836, 0.0491, 0.8797], ["O", 0.6954, 0.2593, 0.762], ["La", 0.6553, 0.9937, 0.6821], ["Hf", 0.3549, 0.5609, 0.6937], ["O", 0.6197, 0.3257, 0.5533], ["La", 0.9142, 0.8688, 0.9262], ["Hf", 0.1267, 0.3947, 0.2402], ["Hf", 0.3153, 0.0848, 0.5885], ["O", 0.9611, 0.2411, 0.7691], ["Hf", 0.7262, 0.7471, 0.466], ["La", 0.4162, 0.183, 0.2503], ["O", 0.3607, 0.7526, 0.0684], ["Hf", 0.8855, 0.5299, 0.4085], ["O", 0.5305, 0.5062, 0.6867], ["O", 0.7168, 0.2518, 0.0306], ["La", 0.3828, 0.0463, 0.8824], ["La", 0.1174, 0.3962, 0.6539], ["O", 0.0147, 0.96, 0.0682], ["N", 0.9144, 0.7188, 0.1315], ["N", 0.2996, 0.3937, 0.2674], ["N", 0.1251, 0.1584, 0.5985], ["La", 0.9536, 0.9007, 0.2454], ["Hf", 0.7357, 0.7142, 0.1679], ["O", 0.9901, 0.9655, 0.756], ["La", 0.8097, 0.2659, 0.5712], ["N", 0.9999, 0.5372, 0.5661], ["O", 0.8027, 0.0725, 0.2336], ["La", 0.4131, 0.5877, 0.2272], ["O", 0.4928, 0.9469, 0.0246], ["Hf", 0.1152, 0.6459, 0.4638], ["O", 0.7577, 0.8475, 0.3124], ["Hf", 0.1356, 0.1788, 0.4213], ["Hf", 0.5109, 0.2925, 0.6981], ["La", 0.6677, 0.0393, 0.0675], ["Hf", 0.0357, 0.3585, 0.9638], ["Hf", 0.2483, 0.8187, 0.6914], ["Hf", 0.9041, 0.5872, 0.9863], ["N", 0.1239, 0.7666, 0.3055], ["O", 0.0533, 0.2256, 0.2614], ["N", 0.3111, 0.9168, 0.5289], ["O", 0.1607, 0.3116, 0.08], ["Hf", 0.2494, 0.6785, 0.9452], ["O", 0.2356, 0.9999, 0.7308], ["N", 0.5533, 0.0245, 0.2538], ["La", 0.5294, 0.7624, 0.9387], ["N", 0.0453, 0.5429, 0.3212], ["N", 0.4615, 0.124, 0.6828], ["O", 0.8668, 0.4194, 0.908], ["O", 0.8415, 0.363, 0.3866], ["Hf", 0.3189, 0.3951, 0.4453], ["O", 0.213, 0.6507, 0.7601], ["O", 0.4802, 0.4566, 0.4082], ["O", 0.4004, 0.7283, 0.6494], ["O", 0.9514, 0.2084, 0.0136], ["La", 0.1539, 0.1062, 0.0943], ["O", 0.3697, 0.1803, 0.0565], ["O", 0.3479, 0.3718, 0.6463], ["La", 0.3328, 0.38, 0.994], ["O", 0.1861, 0.1511, 0.8975], ["O", 0.5655, 0.6665, 0.4679], ["N", 0.2568, 0.5526, 0.5262], ["O", 0.2313, 0.5688, 0.1072], ["O", 0.5616, 0.7403, 0.1633]]}, "structure_after_r2scan": {"lattice_angstrom": [[11.863, 0.141, -0.233], [0.141, 11.375, -0.159], [-0.233, -0.159, 11.259]], "sites_fractional": [["O", 0.149, 0.4079, 0.8509], ["Hf", 0.2369, 0.8906, 0.3569], ["Hf", 0.0776, 0.6518, 0.149], ["N", 0.3062, 0.1952, 0.4355], ["Hf", 0.8855, 0.6471, 0.6512], ["Hf", 0.8182, 0.2107, 0.8865], ["O", 0.7128, 0.5854, 0.0366], ["O", 0.9155, 0.7293, 0.4699], ["La", 0.8591, 0.2414, 0.2032], ["O", 0.7598, 0.6163, 0.3167], ["O", 0.4889, 0.4426, 0.1029], ["O", 0.4738, 0.3053, 0.8676], ["N", 0.3853, 0.7864, 0.3339], ["N", 0.7929, 0.0782, 0.5105], ["La", 0.6149, 0.4111, 0.9692], ["La", 0.9594, 0.9269, 0.5569], ["O", 0.8967, 0.6537, 0.8327], ["O", 0.1043, 0.7502, 0.9919], ["O", 0.8013, 0.8103, 0.6356], ["Hf", 0.6885, 0.0026, 0.3701], ["O", 0.0846, 0.0021, 0.3913], ["Hf", 0.4647, 0.8088, 0.4933], ["N", 0.2929, 0.9943, 0.2277], ["N", 0.7633, 0.5641, 0.558], ["O", 0.7258, 0.8421, 0.0296], ["O", 0.5604, 0.9285, 0.8259], ["O", 0.325, 0.8428, 0.8602], ["O", 0.1309, 0.3556, 0.4298], ["O", 0.3872, 0.5726, 0.8793], ["Hf", 0.5972, 0.5016, 0.5334], ["N", 0.0057, 0.4858, 0.0747], ["Hf", 0.0891, 0.1083, 0.7607], ["O", 0.1254, 0.7976, 0.5705], ["Hf", 0.4402, 0.8902, 0.1943], ["N", 0.615, 0.8938, 0.4942], ["O", 0.7921, 0.0397, 0.8776], ["O", 0.6888, 0.2422, 0.762], ["La", 0.6622, 0.0022, 0.6887], ["Hf", 0.3591, 0.5645, 0.6956], ["O", 0.6199, 0.3253, 0.5522], ["La", 0.923, 0.8607, 0.9302], ["Hf", 0.1183, 0.3954, 0.2407], ["Hf", 0.3199, 0.0917, 0.5878], ["O", 0.9559, 0.2344, 0.7755], ["Hf", 0.7256, 0.7439, 0.4654], ["La", 0.4151, 0.1856, 0.2533], ["O", 0.3717, 0.7547, 0.0714], ["Hf", 0.8899, 0.5263, 0.4033], ["O", 0.5317, 0.5089, 0.69], ["O", 0.7167, 0.2378, 0.0341], ["La", 0.388, 0.0586, 0.8841], ["La", 0.1254, 0.4005, 0.648], ["O", 0.9978, 0.9708, 0.0843], ["N", 0.9084, 0.7148, 0.1123], ["N", 0.285, 0.4112, 0.2647], ["N", 0.1269, 0.1724, 0.6002], ["La", 0.9519, 0.8971, 0.2536], ["Hf", 0.7326, 0.7175, 0.1655], ["O", 0.0055, 0.9594, 0.7549], ["La", 0.8081, 0.2693, 0.5743], ["N", 0.9999, 0.5412, 0.5644], ["O", 0.7939, 0.061, 0.2331], ["La", 0.4068, 0.5911, 0.2276], ["O", 0.4829, 0.9512, 0.0326], ["Hf", 0.1102, 0.6471, 0.4587], ["O", 0.7616, 0.8456, 0.3161], ["Hf", 0.136, 0.1781, 0.4212], ["Hf", 0.5127, 0.2916, 0.6974], ["La", 0.6627, 0.0293, 0.0567], ["Hf", 0.0314, 0.3507, 0.9553], ["Hf", 0.2627, 0.8286, 0.6837], ["Hf", 0.8744, 0.5696, 0.9846], ["N", 0.1248, 0.7621, 0.2978], ["O", 0.0546, 0.22, 0.2572], ["N", 0.3257, 0.9227, 0.5289], ["O", 0.1518, 0.3095, 0.0785], ["Hf", 0.2576, 0.6959, 0.9451], ["O", 0.2422, 0.0094, 0.7266], ["N", 0.5517, 0.0308, 0.2577], ["La", 0.5256, 0.7691, 0.9352], ["N", 0.0341, 0.5461, 0.3099], ["N", 0.4661, 0.1246, 0.6769], ["O", 0.8474, 0.4039, 0.9109], ["O", 0.8493, 0.3573, 0.385], ["Hf", 0.3137, 0.4, 0.4436], ["O", 0.2217, 0.6662, 0.7576], ["O", 0.469, 0.4582, 0.4151], ["O", 0.4084, 0.7274, 0.6457], ["O", 0.9487, 0.2086, 0.0179], ["La", 0.1498, 0.0988, 0.0971], ["O", 0.3623, 0.1834, 0.0604], ["O", 0.3534, 0.3759, 0.6463], ["La", 0.3175, 0.3815, 0.9952], ["O", 0.1786, 0.1482, 0.9026], ["O", 0.5713, 0.665, 0.4631], ["N", 0.2479, 0.5528, 0.5295], ["O", 0.2326, 0.5767, 0.0843], ["O", 0.5667, 0.7474, 0.1698]]}, "run_times": ["r²SCAN and HSE06 on the channel's crystal in our DFT code (4 atoms): 11 s on 16 vCPUs (Intel Xeon).", "melt, quench and vibrations of the glass with PET-MAD, 6 runs (98 atoms): 682 to 764 s each on 4 vCPUs (Intel Xeon).", "r²SCAN relaxation of the glass in our DFT code, 6 runs (98 atoms): 229 to 526 s each on 16 vCPUs (Intel Xeon).", "levels of the glass in our DFT code, once with HSE06 and twice with dielectric-dependent PBE0, 6 runs (98 atoms): 646 to 1,041 s each on 16 vCPUs (Intel Xeon).", "melt and quench of the insulator on the channel with PET-MAD, 10 runs (278 atoms): 1,190 to 1,556 s each on 16 vCPUs (AMD EPYC).", "r²SCAN relaxation of the stack in our DFT code, 10 runs (368 atoms): 629 to 1,324 s each on 16 vCPUs (AMD EPYC, Intel Xeon)."]}